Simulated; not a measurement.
{"formula": "LiAgNiF4", "space_group": "Imma", "property": "band gap", "method": {"name": "HSE06, without phonons or spin–orbit coupling", "program": "dft", "known_error": "In our tests on 44 magnetic insulators of 3d metals, HSE06 missed the measured gap, mostly an edge of absorption, by 0.7 eV on average, and was usually too wide."}, "notes": ["Whether the gap is direct is judged in the zone of the magnetic cell, which is twice as large as the crystal's primitive cell and folds its bands.", "Excitations within a partly filled d shell can absorb light far below this gap.", "The remaining notes are on the crystal's structure and ground state.", "r²SCAN+U can choose the wrong magnetic order, or give one to a crystal that really has none."], "values": {"band_gap_eV": 4.07, "gap_type": "indirect", "least_direct_gap_eV": 4.13, "sizes_of_the_largest_moments_within_atomic_spheres_μB": {"Ni": 1.76}}, "structure": {"cell": {"a": 5.721, "b": 6.335, "c": 9.664}, "sites": [["Li", "4c", 0.25, 0.25, 0.25], ["Ag", "4e", 0, 0.25, 0.6708], ["Ni", "4a", 0, 0, 0], ["F", "8h", 0, 0.0472, 0.2047], ["F", "8i", 0.2245, 0.25, 0.0048]], "relaxed_in": "r²SCAN+U (U = 2.4 eV on Ni)", "starting_structure": "a calculated one from the Alexandria database"}, "ground_state": {"method": "r²SCAN+U", "program": "dft", "energy_above_hull_meV_per_atom": 66, "band_gap_eV": 2.6, "magnetic_order": "antiferromagnetic"}, "run_times": {"this_property": ["HSE06 single point with band energies (28 atoms, 24 k-points, bands at 5 k-points, spin-polarised): 41 s on 16 vCPUs (Intel Xeon)."]}}